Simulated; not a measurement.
{"formula": "ZnGeP2", "space_group": "P-4m2", "property": "piezoelectric response", "method": {"name": "r²SCAN, from the Berry phases and stresses of strained cells, the Born charges and the vibrations at Γ, at 0 K", "program": "dft", "known_error": "In our tests of r²SCAN on three crystals like wurtzite, d₃₃ was 2 to 20% from the measured one, and a soft crystal's coefficients, or those whose electrons' and atoms' parts largely cancel, can be much further off."}, "notes": ["The coefficients are the independent ones of one domain, in Voigt's notation, with x along a and y in the plane of a and b. e is for a held strain, and d for a free crystal."], "caution": "Some of these results are doubtful; see the notes after them.", "structure": {"cell": {"a": 3.806, "c": 5.483}, "sites": [["Zn", "1a", 0, 0, 0], ["Ge", "1c", 0.5, 0.5, 0.5], ["P", "2g", 0, 0.5, 0.247]], "relaxed_in": "r²SCAN", "starting_structure": "a calculated one from the Materials Project"}, "values": {"largest_longitudinal_e_C_per_m2": 0.11, "largest_longitudinal_d_pC_per_N": 0.8, "largest_shear_d_pC_per_N": 2.1, "size_of_hydrostatic_d_pC_per_N": 0.0, "largest_longitudinal_g_mV_m_per_N": 7.2, "largest_thickness_coupling_k2_percent": 0.1, "largest_shear_thickness_coupling_k2_percent": 0.3, "largest_clamped_film_e31f_C_per_m2": 0.15, "largest_harvesting_figure_GPa": 0.2, "e_C_per_m2": {"e15": 0.15, "e31": 0.0}, "d_pC_per_N": {"d15": 2.1, "d31": 0.0}, "elastic_constants_GPa": {"C11": 169, "C12": 25.7, "C13": 59.3, "C33": 138, "C44": 69.5, "C66": 37.5}}, "ground_state": {"method": "r²SCAN", "program": "dft", "energy_above_hull_meV_per_atom": 28, "magnetic_order": "none"}, "notes_on_the_results": {"notes": ["The longitudinal e is largest in size along (x, y, z) = (0.82, 0.00, 0.58), at +0.11 C/m². Of that, +0.76 comes from the electrons with the atoms held, and −0.65 from the atoms' shifts, to which the vibration at 354 cm⁻¹ (72% P and 27% Ge, by kinetic energy) gives −0.34.", "A plate's most nearly longitudinal thickness vibration has a coupling k² of up to 0.1%, with the plate's normal along (x, y, z) = (0.83, 0.00, 0.56). Along it, the static permittivity with the cell held is 12.7, and the stiffness against stretching is 179 GPa. A shear thickness vibration's k² is up to 0.3%, with the normal along a. Its motion is along (x, y, z) = (0.00, 0.00, 1.00), with an e of 0.15 C/m² in size and a stiffness at zero field of 69.5 GPa. The static permittivity along that normal is 12.7.", "In a film that its substrate holds in the plane, the transverse coefficient e₃₁,f, which is the charge on its faces for a stretch in the plane, is up to 0.15 C/m² in size, with the film's normal along the lattice's [110]. With that normal, e₃₁,f is −0.15 C/m² for a stretch along (x, y, z) = (−0.50, 0.50, 0.71), against +0.15 for one across that. Of the −0.15, −0.70 comes from the electrons with the atoms held, and +0.55 from the atoms' shifts, to which the vibration at 354 cm⁻¹ (72% P and 27% Ge, by kinetic energy) gives +0.44. The harvesting figure e₃₁,f²/ε is up to 0.2 GPa, with the normal along the lattice's [110], where the film's relative permittivity is 12.7.", "In size, the largest longitudinal d is 0.8 pC/N, along (x, y, z) = (0.82, 0.00, 0.58). The largest voltage coefficient g of a plate with electrodes on its faces, which is d over the free crystal's permittivity, both along its normal, is 7.2 mV m/N, along (x, y, z) = (0.82, 0.00, 0.58). The largest shear coefficient of any cut is 2.1 pC/N in size, with the field along a, and the shear in a plane that contains the field. The crystal isn't polar, so an equal pressure on all sides gives no polarisation.", "The electrons' and the atoms' parts largely cancel, so e and the figures that follow from it are rough.", "The remaining notes are on the crystal's structure and ground state.", "The crystal lies 28 meV per atom above another structure of this formula, a measured one (COD 2310649) in space group I-42d.", "In r²SCAN, a gap as narrow as this crystal's is often half the real one, or less."]}, "run_times": {"this_property": ["r²SCAN DFPT Γ-point phonons, permittivity and Born charges with their ground state (4 atoms, 490 k-points, further k-points of its own for the field's response): 25 s on 16 vCPUs (AMD EPYC).", "r²SCAN single point with Berry-phase polarisation, 5 runs (4 atoms, 1,296 k-points): 26 to 52 s each on 4 vCPUs (AMD EPYC), summing to 3.4 min.", "Together these used 20 vCPU-minutes."]}}